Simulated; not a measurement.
{"formula": "TiCoNiGe", "space_group": "I-4m2", "property": "plasma frequency and Fermi velocity", "method": {"name": "r²SCAN", "program": "The DFT code and BoltzTraP2 26.3.1", "known_error": "In our tests on 28 metals, its plasma frequencies missed the measured ones by 13% in the median and were mostly too high, most of all in the magnets Fe and FeSn, at 1.7 and 2.6 times the measured."}, "notes": ["BoltzTraP2 interpolated the bands from 338 irreducible k-points. The sums over the Fermi surface are at 300 K, without spin–orbit coupling. The plasma frequency is Drude's, unscreened. All electrons are taken to have one mean free path λ, which isn't calculated. Correlations that make electrons heavier are left out.", "These are the figures of the magnetic order that is given, and can change much with that order.", "The remaining notes are on the crystal's structure and ground state.", "r²SCAN puts the magnetic metals Cr, Fe and Co too low in energy beside many of their compounds, so one that has been made can seem unstable, most of all where that element is among its competing phases.", "r²SCAN can give a metal moments that are too large, or that the real one lacks, and can choose the wrong order."], "structure": {"cell": {"a": 3.901, "c": 6.494}, "sites": [["Ti", "2a", 0, 0, 0], ["Co", "2c", 0, 0.5, 0.25], ["Ni", "2d", 0, 0.5, 0.75], ["Ge", "2b", 0, 0, 0.5]], "relaxed_in": "r²SCAN", "starting_structure": "a calculated one from the Alexandria database"}, "values": {"plasma_frequency_eV": 3.12, "rms_fermi_velocity_1e5_m_per_s": 3.41, "resistivity_times_mean_free_path_1e-16_ohm_m2": 19.5, "lowest_plasma_frequency_eV": 2.65, "highest_plasma_frequency_eV": 3.89, "resistivity_times_mean_free_path_along_best_axis_1e-16_ohm_m2": 10.9, "resistivity_times_mean_free_path_along_worst_axis_1e-16_ohm_m2": 32.2, "spin_polarisation_of_current_percent": 27}, "ground_state": {"method": "r²SCAN", "program": "dft", "energy_above_hull_meV_per_atom": 109, "magnetic_order": "ferromagnetic"}, "notes_on_the_results": {"notes": ["The plasma frequency is 2.65 eV in the ab plane and 3.89 along c, with a root mean square of 3.12.", "The resistivity times λ is 32.2 × 10⁻¹⁶ Ω m² in the ab plane and 10.9 along c, with a harmonic mean of 19.5.", "The mean plasma frequency is 2.48 eV for the majority spin and 1.89 eV for the minority spin, which add in squares. In these sums the two spins have 0.12 and 0.28 states per eV and atom, with root-mean-square velocities of 4.95 and 2.47 × 10⁵ m/s. With one relaxation time, the current's spin polarisation is 27%, in favour of the majority spin."]}, "run_times": {"this_property": ["r²SCAN single point with band energies, 3 runs (4 atoms, 4,500 k-points, spin-polarised): from 20 s (bands at 163 k-points) to 21 s (bands at 320 k-points) on 16 vCPUs (Intel Xeon), summing to 61 s.", "BoltzTraP2, band interpolation and Boltzmann transport, 2 runs (4 atoms, 6 bands): 5 s (163 irreducible k-points) and 5 s (338 irreducible k-points) on 4 vCPUs (AMD EPYC).", "Together these used 17 vCPU-minutes."]}}